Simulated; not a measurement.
{"formula": "Mg6Se5S", "space_group": "C2/m", "property": "point defect", "of": {"defect": "Br on Se's site", "site": ["Se", "4g", 0, 0.3331, 0]}, "method": {"name": "HSE06 supercell at one k-point, with the atoms held where r²SCAN left them after a search in PBEsol, and corrected for its size", "program": "VASP 6.6.1, with our DFT code for the band gap and the permittivities, and pydefect 0.10.1 for the correction", "known_error": "Twenty donors' levels were 0.13 eV from measured ones on average, but the eight deeper than 0.1 eV were 0.3 off and the worst 1.2."}, "notes": ["Charges from +1 to −1 were calculated, in a supercell of 48 atoms whose images lie 10.2 Å apart. There, at one mean-value k-point, away from Γ, VASP relaxed twelve defect structures with PBEsol, and then, with r²SCAN, the best at each charge that the defect held. A relaxation stops, often at its first step in the second functional, once it is predicted to gain under 4 meV more in the first or 8 meV in the second, and that gain is counted. One that runs out of steps may have up to 50 meV left. The size correction (after Kumagai and Oba) uses a static permittivity of 17.1 to 17.2 by axis. Of three sites it is on the one that is lowest at a charge of +1, by 0.00 and 0.07 eV in PBEsol. Its other charges were started only there, and on another site its levels may differ.", "Only the nearest neighbours are listed, so longer bonds may be left out.", "The remaining notes are on the crystal's structure and ground state.", "The gap in r²SCAN is typically 20 to 30% too narrow, by our tests."], "caution": "Some of these results are doubtful; see the notes after them.", "structure": {"cell": {"a": 6.65, "b": 11.519, "c": 6.648, "beta": 109.47}, "sites": [["Mg", "4i", 0.2573, 0, 0.7463], ["Mg", "8j", 0.2447, 0.3375, 0.7469], ["Se", "2a", 0, 0, 0], ["Se", "4g", 0, 0.3331, 0], ["Se", "4h", 0, 0.1669, 0.5], ["S", "2d", 0, 0.5, 0.5]], "relaxed_in": "r²SCAN", "starting_structure": "a calculated one from the Alexandria database"}, "values": {"host_band_gap_eV": 2.78, "stable_charges": [1, 0], "further_charges_may_be_stable": true, "transition_levels": [{"charges": "+1/0", "above_valence_band_eV": 2.76, "below_conduction_band_eV": 0.01, "kind": "shallow donor"}]}, "ground_state": {"method": "r²SCAN", "program": "our DFT code", "energy_above_hull_meV_per_atom": 16, "magnetic_order": "none"}, "notes_on_the_results": {"notes": ["VASP then ran HSE06 on two of the defect's structures and on the perfect cell, with the atoms held. Those are the states that were stable in r²SCAN or might become so, and the hybrid hasn't tested any other charge. The valence-band top is the perfect cell's highest level, moved by r²SCAN's step from its k-point to the true top, and the gap of 2.8 eV is HSE06's by our DFT code.", "As the Fermi level rises through the gap, the defect's charge goes from +1 to 0. (+1/0) is shallow: no deeper state of its electron was found, and a hydrogen-like model with a calculated band mass of 0.31 free-electron masses binds it by roughly 0.014 eV. No negative state was found to be stable in the gap.", "Counting from the valence-band top, the study from r²SCAN's energies, in the same gap, has (+1/0) shallow, about 0.014 eV from the conduction-band bottom by a hydrogen-like model.", "At a charge of +1, it has 6 Mg at 2.84 to 2.95 Å, where Se had 6 Mg at 2.70 to 2.77 Å.", "In HSE06 some of the charge is in a band at a charge of 0, so that state is left out.", "At a charge of −1 the extra electrons spread widely from each of the search's usual starting structures that settled in PBEsol, whose conduction band lies too low. So four distorted starting structures were relaxed again at a k-point where that band lies 0.42 eV higher. None gave a settled structure with those electrons localised in the gap. A DX centre isn't ruled out.", "These further numbers aren't settled. A state at a charge of 0 isn't counted, since some of the charge is in a band. If it is counted, then by HSE06's own states, at +1 and 0, (+1/0) lies 0.37 eV inside the conduction band. The energy of so spread an electron depends on the cell. At its one k-point, the perfect crystal's lowest empty level lies 0.62 eV above the conduction-band bottom, and the electron gains up to 0.14 eV by exchange with itself.", "A shallow level's depth isn't the hybrid's own, since the model takes its mass and permittivity from the study in r²SCAN. HSE06 often makes so wide a gap too narrow, by a few tenths of an eV or, in the widest, by over 2 eV, so levels may lie further from one edge or both than is given, and one just inside the true gap may be missed."]}, "run_times": {"this_property": ["Our DFT code, r²SCAN single point (12 atoms, 36 k-points): 6 s on 4 vCPUs (AMD EPYC).", "Our DFT code, HSE06 single point with band energies (12 atoms, 36 k-points, bands at 2 k-points): 66 s on 16 vCPUs (AMD EPYC).", "Our DFT code, r²SCAN single point with band energies (12 atoms, 100 k-points, bands at 4 k-points): 13 s on 4 vCPUs (AMD EPYC).", "Our DFT code, r²SCAN DFPT Γ-point phonons, permittivity and Born charges with their ground state (12 atoms, 4×4×4 k-mesh, further k-points of its own for the field's response): 51 s on 16 vCPUs (AMD EPYC).", "pydefect, finite-size charge corrections, 12 runs: 2 to 3 s each on 4 vCPUs, summing to 25 s.", "Its runs, timed or not, include those on the perfect crystal, and the semilocal search for the defect's structures."]}}